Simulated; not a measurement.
{"material": "amorphous SiO₂/largely crystalline HfO₂ with an oxide layer of 50% Ga and 50% Y", "family": "dipole layers between amorphous silica and largely crystalline hafnia", "design": {"dopant": "Ga", "codopant": "Y", "share": 50}, "added_cations_1e14_per_cm2": {"Ga": 3.63, "Y": 3.63}, "method": "Learned potentials made this structure. NEP89 quenched the two films, and PET-MAD relaxed them, and then, with every mass set to 25 u, melted the middle of the stack at 5000 K, held it at 3200 K for 4.5 ps, cooled it to 1400 K in 9 ps and then to 100 K, and relaxed it. r²SCAN at 500 eV (PAW, Γ point, dipole correction) then relaxed it for up to 12 steps, towards 0.12 eV/Å. Atoms tagged 0 stayed where the potentials put them, and those tagged 2 moved as one body. The undoped stacks' and crystalline oxides' values were calculated beforehand in the DFT code, with the same PAW files. A threshold shift is the vacuum step of a blank, which is the same stack with a layer of HfO₂, less this stack's.", "check_against_measurements": "This method missed its check: for six elements, differences between mean shifts were 0.32 V off, where 0.25 was allowed and predicting no change gives 0.44. That supports a large change's direction, and not its size. The other quantities are unchecked. No measured shift was compared for Ga. Measured with Y alone, in other stacks: −0.14 V for 0.1 nm of its oxide, and −0.22 V for 0.7 nm (Zheng et al., IEEE Transactions on Electron Devices, 2022).", "limits": "There is no silicon channel, gate metal or fixed charge, and the layer was put at the interface by hand. The potentials have no explicit long-range electrostatics. PET-MAD's energies favour large dipoles more than r²SCAN's do, so it probably exaggerates differences between layers. The slab's free faces can set its gap. The melt's height is fixed by an assumed volume for each oxide, which the added thickness mostly repeats.", "note": "This is one small glass. Its step scatters from glass to glass by 0.6 to 1.2 V, depending on the layer, so only the mean of many is a prediction. A state's shares are as the DFT code divides it among the atoms, and another division would give other shares.", "zero_of_the_shifts": "The blank only adds HfO₂ to HfO₂, which should shift nothing, yet its vacuum step lies 0.26 ± 0.05 V from that of the stack with no layer, for an unknown cause. So the zero of these shifts is unsure by about that much, and those from the blank were mostly more negative than the measured ones. This layer's mean shift is negative from the blank and positive from the stack with no layer, so the calculation doesn't show which way it moves a threshold.", "threshold_shift_of_all_cells_V": {"mean": -0.249, "standard_error": 0.071, "cells": 126, "mean_from_the_stack_with_no_layer": 0.009}, "r2SCAN": {"vacuum_step_hafnia_less_silica_eV": -0.978, "slab_gap_eV": 4.371, "highest_filled_state_shares": {"O": 0.96, "Si": 0.0, "Hf": 0.04, "Ga": 0.0, "Y": 0.0}, "lowest_empty_state_shares": {"O": 0.57, "Si": 0.08, "Hf": 0.04, "Ga": 0.27, "Y": 0.04}, "threshold_shift_V": 0.244, "largest_force_left_eV_per_angstrom": 0.094, "dopants": {"Ga": {"effective_coordination_number": 3.96, "oxygen_bond_angstrom": 1.858, "share_of_its_oxygens_on_Si": 0.44, "share_of_its_oxygens_on_Hf": 0.5}, "Y": {"effective_coordination_number": 4.92, "oxygen_bond_angstrom": 2.223, "share_of_its_oxygens_on_Si": 0.4, "share_of_its_oxygens_on_Hf": 0.47}}, "Si_O_Si_bridges": 41, "oxygens_on_one_Si": 15, "O_O_bonds": 0}, "structure_from_the_learned_potentials": {"cell_angstrom": [10.5, 10.5, 29.0], "elements": "O O Si O O O O O O O Si O O O Si Si O O Si Si O O Si Si O O Si O Si Si O Si Si Si Si Si O Si Si O Si O Si O O O O O Si O O O O O O Si O O O O O O O Si O O Si O O O O O O Hf Hf Hf O O O Hf O O O O O Hf O O O Hf Hf Hf O O O Hf O O O O O Hf O O O O O O O Hf O O O O Hf O Hf O O Hf Hf O O O Hf O O O O O Hf O Hf Hf Hf Hf O Hf O O O Hf O Hf Ga O Y O O O Y Ga Ga O O O O O O O Y Ga Y O", "tags": "10100010110100101111011010000011100011111111101011110000100000100001011122112221211122111112122221211212212122121111121221112222222111121112222111111111111111111111", "positions_angstrom": [[8.589, 8.832, 10.107], [10.096, 2.97, 6.16], [2.007, 10.409, 11.428], [10.276, 7.886, 8.283], [8.275, 9.634, 7.64], [0.673, 5.413, 7.402], [9.902, 2.464, 11.112], [6.567, 9.819, 5.495], [1.204, 6.162, 9.772], [9.764, 1.993, 13.838], [7.968, 6.648, 6.509], [6.126, 4.266, 14.966], [10.433, 0.871, 7.704], [6.603, 4.826, 8.501], [6.253, 7.384, 12.12], [10.237, 1.318, 6.15], [9.488, 0.045, 16.285], [8.91, 0.054, 12.067], [9.9, 1.325, 12.34], [1.939, 5.34, 10.939], [8.426, 7.992, 5.653], [3.021, 1.301, 10.902], [6.617, 2.427, 11.178], [3.906, 7.888, 8.059], [3.254, 6.259, 11.385], [9.047, 0.356, 5.526], [1.273, 0.52, 8.536], [5.052, 3.951, 6.679], [8.095, 9.594, 6.027], [8.754, 8.41, 8.592], [8.361, 4.699, 10.528], [3.565, 7.876, 11.099], [3.008, 2.5, 9.724], [2.573, 0.771, 5.996], [4.541, 2.48, 7.13], [5.128, 10.182, 6.16], [2.271, 8.747, 11.453], [10.169, 9.016, 16.382], [8.775, 8.974, 11.714], [8.921, 5.634, 14.029], [6.801, 5.056, 10.12], [4.829, 8.161, 12.052], [2.143, 4.74, 15.81], [2.67, 3.923, 10.485], [0.879, 5.22, 12.151], [2.347, 10.496, 7.431], [5.862, 3.954, 10.961], [4.578, 6.407, 7.91], [8.971, 3.24, 10.0], [7.424, 2.613, 12.535], [6.443, 6.523, 10.715], [7.625, 2.314, 9.883], [7.896, 7.128, 8.078], [5.435, 1.147, 6.842], [3.135, 2.264, 6.334], [9.962, 4.317, 7.122], [7.381, 8.488, 12.371], [4.354, 2.448, 8.737], [2.32, 7.533, 7.82], [6.473, 6.124, 6.152], [8.878, 5.3, 6.399], [1.109, 0.936, 5.315], [4.05, 8.297, 9.608], [0.96, 6.769, 8.296], [9.624, 3.639, 8.569], [4.681, 8.892, 7.045], [5.628, 5.337, 7.302], [1.743, 2.076, 8.855], [3.78, 10.468, 5.236], [9.936, 7.96, 12.21], [3.057, 3.628, 16.625], [1.201, 10.254, 9.92], [5.883, 5.699, 21.753], [7.138, 2.197, 23.335], [8.688, 3.881, 18.354], [0.838, 2.073, 19.638], [8.606, 5.701, 21.94], [5.884, 2.198, 21.753], [5.846, 0.448, 23.71], [5.817, 9.094, 19.617], [5.844, 7.454, 23.709], [2.02, 0.486, 19.486], [1.928, 5.957, 16.886], [2.003, 7.359, 19.335], [0.591, 3.95, 23.701], [9.723, 7.45, 22.228], [4.783, 7.396, 20.192], [10.421, 2.39, 17.899], [9.94, 5.548, 18.192], [2.381, 9.868, 14.809], [5.967, 2.353, 19.672], [7.14, 9.196, 23.335], [4.425, 8.926, 18.172], [3.359, 2.2, 21.949], [5.887, 9.194, 21.751], [9.721, 3.949, 22.227], [0.592, 0.449, 23.702], [7.198, 7.497, 19.379], [8.608, 9.198, 21.941], [4.684, 4.012, 20.113], [0.574, 9.048, 17.728], [4.47, 7.452, 22.239], [0.602, 8.825, 15.088], [8.288, 7.448, 23.758], [3.033, 3.95, 23.761], [6.801, 9.887, 17.978], [5.845, 3.952, 23.71], [1.997, 3.951, 19.32], [8.286, 3.95, 23.753], [1.883, 9.198, 23.334], [9.971, 3.868, 20.093], [0.591, 7.449, 23.702], [6.158, 8.187, 15.575], [3.315, 8.484, 15.989], [5.995, 5.794, 19.514], [4.453, 5.746, 18.093], [7.889, 0.855, 17.15], [0.634, 5.694, 21.745], [7.208, 4.152, 19.747], [1.884, 5.697, 23.333], [7.14, 5.7, 23.334], [9.957, 7.464, 19.977], [5.163, 0.491, 20.111], [4.066, 0.372, 15.374], [9.722, 0.45, 22.229], [3.356, 9.202, 21.949], [3.032, 0.45, 23.764], [3.357, 5.701, 21.947], [0.631, 2.197, 21.747], [8.288, 0.448, 23.756], [4.472, 0.45, 22.24], [10.039, 0.402, 20.086], [3.171, 7.308, 17.687], [0.867, 9.367, 19.642], [5.249, 9.618, 16.412], [4.473, 3.952, 22.238], [6.206, 6.343, 13.334], [0.087, 2.13, 15.841], [4.952, 2.618, 17.984], [0.633, 9.195, 21.747], [8.604, 2.199, 21.94], [1.885, 2.199, 23.333], [3.031, 7.45, 23.762], [0.81, 5.665, 19.615], [8.756, 7.066, 18.405], [7.476, 5.578, 17.642], [7.249, 6.442, 15.474], [0.753, 3.949, 15.474], [8.521, 2.826, 16.348], [5.617, 1.19, 11.28], [4.623, 4.808, 13.264], [4.248, 1.266, 12.448], [3.652, 3.974, 18.401], [8.985, 7.89, 16.697], [0.844, 0.581, 12.345], [2.989, 5.215, 14.531], [3.097, 10.421, 12.896], [4.275, 2.685, 13.519], [6.428, 0.923, 15.897], [1.551, 0.925, 15.618], [8.105, 3.561, 14.233], [10.075, 6.281, 12.822], [4.789, 2.472, 15.709], [7.749, 1.96, 18.796]]}, "structure_after_r2SCAN": {"cell_angstrom": [10.5, 10.5, 29.0], "elements": "O O Si O O O O O O O Si O O O Si Si O O Si Si O O Si Si O O Si O Si Si O Si Si Si Si Si O Si Si O Si O Si O O O O O Si O O O O O O Si O O O O O O O Si O O Si O O O O O O Hf Hf Hf O O O Hf O O O O O Hf O O O Hf Hf Hf O O O Hf O O O O O Hf O O O O O O O Hf O O O O Hf O Hf O O Hf Hf O O O Hf O O O O O Hf O Hf Hf Hf Hf O Hf O O O Hf O Hf Ga O Y O O O Y Ga Ga O O O O O O O Y Ga Y O", "tags": "10100010110100101111011010000011100011111111101011110000100000100001011122112221211122111112122221211212212122121111121221112222222111121112222111111111111111111111", "positions_angstrom": [[8.649, 8.896, 10.086], [10.096, 2.97, 6.16], [2.133, 10.37, 11.357], [10.276, 7.886, 8.283], [8.275, 9.634, 7.64], [0.673, 5.413, 7.402], [10.02, 2.481, 11.019], [6.567, 9.819, 5.495], [1.212, 6.156, 9.771], [10.09, 2.141, 13.674], [7.968, 6.648, 6.509], [6.415, 4.28, 14.787], [10.433, 0.871, 7.704], [6.603, 4.826, 8.501], [6.397, 7.432, 12.047], [10.237, 1.318, 6.15], [10.018, 0.163, 15.892], [9.046, 0.126, 12.045], [10.096, 1.356, 12.24], [2.034, 5.35, 10.89], [8.426, 7.992, 5.653], [3.093, 1.288, 10.834], [6.687, 2.437, 11.146], [3.906, 7.888, 8.059], [3.386, 6.24, 11.25], [9.047, 0.356, 5.526], [1.273, 0.52, 8.536], [5.052, 3.951, 6.679], [8.095, 9.594, 6.027], [8.754, 8.41, 8.592], [8.417, 4.709, 10.52], [3.665, 7.864, 11.068], [3.011, 2.492, 9.698], [2.573, 0.771, 5.996], [4.541, 2.48, 7.13], [5.128, 10.182, 6.16], [2.345, 8.695, 11.42], [10.66, 9.136, 16.075], [8.865, 9.058, 11.682], [9.18, 5.666, 13.974], [6.865, 5.084, 10.098], [4.916, 8.103, 12.053], [2.654, 4.963, 15.756], [2.702, 3.92, 10.442], [1.066, 5.285, 12.176], [2.347, 10.496, 7.431], [5.947, 3.984, 10.96], [4.578, 6.407, 7.91], [9.01, 3.245, 9.988], [7.547, 2.576, 12.471], [6.538, 6.584, 10.626], [7.676, 2.324, 9.845], [7.896, 7.128, 8.078], [5.435, 1.147, 6.842], [3.135, 2.264, 6.334], [9.962, 4.317, 7.122], [7.441, 8.612, 12.292], [4.354, 2.448, 8.737], [2.32, 7.533, 7.82], [6.473, 6.124, 6.152], [8.878, 5.3, 6.399], [1.109, 0.936, 5.315], [4.124, 8.336, 9.587], [0.96, 6.769, 8.296], [9.624, 3.639, 8.569], [4.681, 8.892, 7.045], [5.628, 5.337, 7.302], [1.728, 2.077, 8.852], [3.78, 10.468, 5.236], [10.013, 8.043, 12.186], [3.617, 3.782, 16.381], [1.27, 10.205, 9.888], [6.684, 5.849, 21.366], [7.939, 2.347, 22.948], [9.367, 3.98, 18.071], [1.592, 2.22, 19.262], [9.408, 5.851, 21.553], [6.685, 2.348, 21.366], [6.647, 0.598, 23.323], [6.558, 9.232, 19.25], [6.646, 7.604, 23.322], [2.765, 0.645, 19.017], [2.516, 6.019, 17.042], [2.729, 7.62, 19.088], [1.392, 4.1, 23.314], [10.524, 7.599, 21.841], [5.493, 7.516, 19.738], [11.08, 2.528, 17.562], [10.523, 5.696, 17.844], [2.843, 9.874, 14.682], [6.677, 2.458, 19.312], [7.942, 9.346, 22.948], [5.081, 9.18, 17.884], [4.16, 2.35, 21.562], [6.688, 9.344, 21.364], [10.522, 4.099, 21.84], [1.393, 0.599, 23.315], [7.931, 7.635, 19.052], [9.409, 9.348, 21.554], [5.441, 4.169, 19.732], [1.095, 9.246, 17.394], [5.272, 7.602, 21.852], [1.083, 8.845, 14.79], [9.089, 7.597, 23.371], [3.834, 4.099, 23.374], [7.463, 9.998, 17.579], [6.646, 4.102, 23.323], [2.742, 4.059, 19.041], [9.087, 4.099, 23.366], [2.684, 9.348, 22.948], [10.737, 4.029, 19.706], [1.392, 7.599, 23.315], [6.64, 8.253, 15.315], [3.848, 8.559, 15.851], [6.771, 5.877, 19.147], [5.221, 5.836, 17.693], [8.46, 1.014, 16.755], [1.435, 5.843, 21.358], [7.95, 4.216, 19.492], [2.686, 5.847, 22.946], [7.941, 5.849, 22.948], [10.707, 7.608, 19.606], [5.896, 0.618, 19.755], [4.637, 0.384, 14.922], [10.523, 0.6, 21.842], [4.157, 9.352, 21.562], [3.833, 0.6, 23.377], [4.158, 5.851, 21.56], [1.432, 2.347, 21.36], [9.089, 0.598, 23.369], [5.273, 0.6, 21.853], [10.806, 0.569, 19.731], [3.991, 7.46, 17.568], [1.622, 9.537, 19.262], [5.846, 9.764, 16.079], [5.274, 4.102, 21.851], [6.491, 6.342, 13.204], [0.665, 2.318, 15.535], [5.576, 2.675, 17.654], [1.434, 9.344, 21.36], [9.405, 2.348, 21.554], [2.686, 2.349, 22.946], [3.832, 7.599, 23.375], [1.544, 5.814, 19.124], [9.487, 7.26, 18.12], [8.036, 5.602, 17.399], [7.535, 6.401, 15.336], [1.3, 4.177, 15.315], [9.106, 2.978, 16.091], [5.683, 1.213, 11.229], [4.833, 4.915, 13.155], [4.334, 1.328, 12.403], [4.368, 4.096, 18.096], [9.505, 8.023, 16.415], [1.004, 0.583, 12.266], [3.406, 5.654, 14.524], [3.288, 10.378, 12.734], [4.33, 2.829, 13.368], [6.968, 1.083, 15.535], [2.111, 1.056, 15.362], [8.382, 3.593, 14.06], [10.305, 6.402, 12.81], [5.195, 2.492, 15.435], [8.427, 2.027, 18.465]]}, "run_times": ["melt and quench of 2 cells with the learned potential PET-MAD, 64 runs (164 atoms): 1,965 to 5,488 s each on 4 vCPUs (AMD EPYC, Intel Xeon).", "r²SCAN relaxation, 127 runs (164 atoms): 103 to 983 s each on 16 vCPUs (AMD EPYC, Intel Xeon).", "HSE06 single point, 4 runs (164 atoms): 441 to 606 s each on 16 vCPUs (AMD EPYC)."]}